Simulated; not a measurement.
{"step": "Ti(C2H4)I3* → TiI3* + C2H4*", "face": "Al₃Ti(110)", "about": "Part of a network of reactions for the thermal atomic layer deposition of Al3Ti on itself. The slab was cut from the crystal at rev-vdW-DF2's lattice (a = 3.833, c = 8.610 Å), and is 8.1 Å thick, with its lowest 57% of atoms held and Al outermost. In rev-vdW-DF2 it had the lowest surface energy of 23 endings of 9 low-index faces that aren't polar, each in its smallest cell, at chemical potentials midway between those of the film's equilibria with its two neighbouring solids. In rev-vdW-DF2's tests of this slab with Cl, CO and an adatom, a finer k-mesh than the energies' moved an energy of adsorption by up to 0.03 eV (1.9%), a wider cell (where the site was the same) by 0.007 eV (0.5%), and more held layers by 0.07 eV (4.5%), where the percentages are of those energies' mean size.", "method": "Plane-wave PAW DFT in our DFT code. rev-vdW-DF2 made the structures and vibrations, from starts that learned potentials proposed, and r²SCAN+rVV10, optB88-vdW and RPBE are single points on those structures. optB88-vdW is close kin to rev-vdW-DF2, so their agreement shows little, and RPBE has no dispersion, so it binds large fragments too weakly. A star marks what is adsorbed. Each fragment is alone in its cell on a clean face, where a film that grows is crowded and rough. Energies are electronic, with no zero-point energy unless they say so. The slab is Al66Ti18, with its lowest 48 atoms held, in a cell of 1.40 nm² by 25 Å, with a dipole correction. Its k-mesh is 2×2 shifted for structures and 3×3 shifted for energies, which are extrapolated from a Gaussian smearing of 0.2 eV. Each energy had a search for lower electronic states. rev-vdW-DF2's also tested for a magnet, and the other methods have spin only where it found one. Wavenumbers are with the slab held still, so by the reduced mass the stretch of a bond to one of its atoms is too low, by up to about half where that atom is much the lighter. Reactants and products are each at their lowest found, and apart, from runs that aren't among those timed here. Atoms count as bonded within 1.22 times the sum of their covalent radii plus 0.1 Å, and hollows of different stacking aren't told apart.", "search": "The learned potential PET-MAD began 32 scans, and refined the lowest, which it also tried at 24 other places. Another learned potential climbed from 32 copies of the lowest tops. DFT tried 3 of the lowest paths, and a lower one may exist. Moves between sites and conformers are taken to be faster than the step. One calculator jumped between all these structures, which is the likely cause of any warning on its trajectory's energy.", "known_errors": ["Against 15 barriers of small molecules on Ru, Rh, Ir and NiAl, derived from measurements (three are those of functionals that match molecular beams, one of them RPBE), the mean absolute error was 0.41 eV (46% of the mean size) in rev-vdW-DF2, 0.50 (55%) in r²SCAN+rVV10, 0.35 (39%) in optB88-vdW and 0.16 (18%) in RPBE. On average rev-vdW-DF2 put the 7 from the gas 0.56 eV (77%) too low, the 5 splittings on the surface 0.29 eV (31%) too low and the 3 recombinations 0.28 eV (22%) too high. In rev-vdW-DF2, 29 differences between them of over 0.2 eV (0.87 on average) were 58% off, and 86% had the right sign. So rev-vdW-DF2 missed our pass mark (0.2 eV and 25%, with differences under 50% off and 85% right in sign). RPBE met it. Trends between faces are barely tested. No measured case had a halogen, a precursor or a large ligand, or was on Mo or a silicide.", "In all 26 whole reactions that were checked against tabulated enthalpies (of metal halides, carbonyls and RuO₄), all four methods put the way from the gaseous precursor to the film too far uphill, by a mean 1.6 to 1.9 eV a molecule (47% to 57% of the mean size). Their spread doesn't show this error, and how it's shared among the steps is unknown.", "A random 162 steps were searched again on PET-MAD alone, about three times as hard and from another seed. In rev-vdW-DF2 its top was over 0.1 eV lower (about 14% of a typical barrier) in 24, and that much higher in 11. Only 10 of the lower ones were converged saddles that lead to the products, and those were at most 0.5 eV lower.", "As a test of the program alone, VASP made r²SCAN+rVV10 single points on the same structures for 1099 steps of smaller fragments without spin. Its barriers differed from our DFT code's by a mean 0.004 eV (0.6% of their mean size), and by at most 0.03."], "outcome": "The top is a saddle that was converged on DFT's forces, with a negative curvature along its mode. DFT relaxations from its two sides gave the structures before and after it. Those could stop at 0.05 eV/Å, so either may be a shelf and no true minimum.", "top_above_the_reactants_eV": {"rev-vdW-DF2": 0.41, "r²SCAN+rVV10": 0.41, "optB88-vdW": 0.37, "RPBE": 0.33, "range": "0.08 eV, 21% of their mean size (0.04 eV without RPBE)"}, "reaction_energy_eV": {"rev-vdW-DF2": 0.24, "r²SCAN+rVV10": 0.27, "optB88-vdW": 0.23, "RPBE": 0.18, "range": "0.09 eV, 39% of their mean size (0.04 eV without RPBE)", "signs": "agree"}, "rates": {"about": "By transition-state theory, at kT/h over the highest in free energy of the top and the two sides, with no tunnelling, diffusion or count of equivalent paths. Where two fragments meet, a constant is per site, and is to be multiplied by both coverages. The adsorbate's atoms vibrate harmonically on a rigid slab, with imaginary modes and those under 50 cm⁻¹ raised to that, which understates the entropy of what is loosely bound.", "°C": [200, 300, 400], "forward": {"rev-vdW-DF2_zero_point_change_to_the_top_eV": -0.02, "rev-vdW-DF2_prefactor_over_the_top_at_300_°C_per_s": "1.3e+13", "log10_rate_constant_per_s": {"rev-vdW-DF2": [8.8, 9.6, 10.2], "r²SCAN+rVV10": [8.9, 9.7, 10.2], "optB88-vdW": [9.3, 10.0, 10.5], "RPBE": [9.7, 10.4, 10.8], "range": [0.9, 0.8, 0.6], "range_without_RPBE": [0.5, 0.4, 0.3]}}, "backward": {"rev-vdW-DF2_zero_point_change_to_the_top_eV": 0.0, "rev-vdW-DF2_prefactor_over_the_top_at_300_°C_per_s": "3.5e+12", "log10_rate_constant_per_s": {"rev-vdW-DF2": [10.7, 11.0, 11.3], "r²SCAN+rVV10": [11.1, 11.4, 11.6], "optB88-vdW": [11.1, 11.4, 11.6], "RPBE": [10.9, 11.2, 11.5], "range": [0.4, 0.4, 0.3], "range_without_RPBE": [0.4, 0.4, 0.3]}}}, "in_rev-vdW-DF2": {"apart": {"Ti(C2H4)I3*": "Ti to 4 Al and 1 Ti; C to 1 Al (×2); I to 1 Al (×3)", "TiI3*": "Ti to 4 Al and 1 Ti; I to 1 Al (×2); I to 2 Al", "C2H4*": "C to 1 Al (×2)"}, "along_the_path": {"before": {"eV_against_the_top_on_the_structures_mesh": -0.43, "parting_Ti1–C5_Å": 2.37, "bonded": "Ti to 4 Al and 1 Ti; C to 1 Al (×2); I to 2 Al; I to 1 Al (×2)"}, "top": {"eV_against_the_top_on_the_structures_mesh": 0.0, "parting_Ti1–C5_Å": 3.92, "bonded": "Ti to 4 Al and 1 Ti; C to 1 Al (×2); I to 1 Al (×3)"}, "after": {"eV_against_the_top_on_the_structures_mesh": -0.11, "parting_Ti1–C5_Å": 4.18, "bonded": "Ti to 4 Al and 1 Ti; C to 1 Al (×2); H to 1 Ti; I to 1 Al (×3)"}}, "at_the_top": {"bonds_to_the_slab_Å": {"Ti1–Ti(s)": [2.69], "Ti1–Al(s)": [2.79, 2.92, 2.98, 3.02], "C2–Al(s)": [2.0], "C5–Al(s)": [2.05], "I8–Al(s)": [2.91], "I9–Al(s)": [2.78], "I10–Al(s)": [2.81]}, "own_bonds_Å": {"C2–C5": 1.53, "Ti1–I8": 2.71, "Ti1–I9": 2.81, "Ti1–I10": 2.86}, "bader_charge_e": -2.06, "bader_charges_e": {"Ti1": 1.03, "C2": -0.64, "C5": -0.63, "I8": -0.57, "I9": -0.61, "I10": -0.61}, "work_function_eV": {"clean": 4.3, "with_it": 4.53}, "d_band_centre_of_the_bonded_atoms_when_clean_eV": 1.23, "moment_of_the_cell_μB": 0.76, "largest_move_of_a_slab_atom_Å": 0.29, "wavenumbers_cm-1": "40i 20 35 38 55 57 69 79 86 95 142 178 183 196 230 404 467 532 584 916 945 966 1067 1175 1372 1377 2868 2911 2931 2976", "structure_Å": "Ti1 0.00 0.00 1.43; C2 3.84 2.44 2.04; H3 3.81 1.48 2.56; H4 4.51 3.11 2.62; C5 2.45 3.03 1.82; H6 2.52 4.12 1.61; H7 1.75 2.93 2.67; I8 2.09 -1.08 2.77; I9 -1.16 2.15 2.82; I10 -1.95 -1.70 2.65; Ti(s) 0.29 0.12 -1.25; Al(s) 1.60 2.22 0.14; Al(s) -1.07 -2.16 0.02; Al(s) -1.09 2.33 0.04; Al(s) 1.67 -2.04 0.06; Al(s) 4.53 2.13 0.20"}}, "doubts": ["Some of these results are doubtful; see the notes after them."], "notes_on_the_results": {"doubts": ["Ti(C2H4)I3* has a moment in r²SCAN+rVV10 that differs from rev-vdW-DF2's by over 2 μB, so that energy may include the slab's own magnetism.", "The top has a moment in r²SCAN+rVV10 that differs from rev-vdW-DF2's by over 2 μB, so that energy may include the slab's own magnetism.", "The top had the program's warning on its electronic state: unconfirmed state."]}, "run_times": ["a search for a fragment's poses with the learned potential PET-MAD (94 atoms): 523 s on 16 vCPUs (AMD EPYC).", "a search for a step's saddles with the learned potential PET-MAD (94 atoms): 1,110 s on 16 vCPUs (Intel Xeon).", "rev-vdW-DF2 search for a saddle and its ends in our DFT code, with the learned potential PET-MAD choosing the steps (94 atoms): 1,322 s on 16 vCPUs (AMD EPYC).", "rev-vdW-DF2 relaxation of a slab in our DFT code (84 atoms): 22 s on 16 vCPUs (AMD EPYC).", "rev-vdW-DF2 single point on a slab in our DFT code, with a search for lower electronic states, 3 runs (84 to 94 atoms): 16 to 370 s each on 16 vCPUs (AMD EPYC).", "r²SCAN+rVV10 single point on a slab in our DFT code, with a search for lower electronic states, 2 runs (84 to 94 atoms): 87 to 1,145 s each on 16 vCPUs (AMD EPYC).", "optB88-vdW single point on a slab in our DFT code, with a search for lower electronic states, 2 runs (84 to 94 atoms): 23 to 243 s each on 16 vCPUs (AMD EPYC, Intel Xeon).", "RPBE single point on a slab in our DFT code, with a search for lower electronic states, 2 runs (84 to 94 atoms): 21 to 177 s each on 16 vCPUs (AMD EPYC, Intel Xeon).", "searches for saddles and their ends with a learned potential, and not DFT (94 atoms): 32 s on one shared H100.", "rev-vdW-DF2 force constants of an adsorbate by finite differences in our DFT code, 2 runs (94 atoms): 531 to 851 s each on 16 vCPUs (AMD EPYC)."]}